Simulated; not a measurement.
{"formula": "Ca3RhCu3", "space_group": "C2/m", "property": "plasma frequency and Fermi velocity", "method": {"name": "r²SCAN", "program": "The DFT code and BoltzTraP2 26.3.1", "known_error": "In our tests on 28 metals, its plasma frequencies missed the measured ones by 13% in the median and were mostly too high, most of all in the magnets Fe and FeSn, at 1.7 and 2.6 times the measured."}, "notes": ["BoltzTraP2 interpolated the bands from 1710 irreducible k-points. The sums over the Fermi surface are at 300 K, without spin–orbit coupling. The plasma frequency is Drude's, unscreened. All electrons are taken to have one mean free path λ, which isn't calculated. Correlations that make electrons heavier are left out."], "structure": {"cell": {"a": 10.287, "b": 4.252, "c": 14.503, "beta": 110.19}, "sites": [["Ca", "4i", 0.044, 0, 0.3915], ["Ca", "4i", 0.1056, 0, 0.9207], ["Ca", "4i", 0.2614, 0, 0.242], ["Rh", "4i", 0.2546, 0, 0.6089], ["Cu", "4i", 0.3667, 0, 0.4622], ["Cu", "4i", 0.4056, 0, 0.923], ["Cu", "4i", 0.4435, 0, 0.768]], "relaxed_in": "r²SCAN", "starting_structure": "a calculated one from the Alexandria database"}, "values": {"plasma_frequency_eV": 2.94, "rms_fermi_velocity_1e5_m_per_s": 4.26, "resistivity_times_mean_free_path_1e-16_ohm_m2": 27.0, "lowest_plasma_frequency_eV": 2.74, "highest_plasma_frequency_eV": 3.12, "resistivity_times_mean_free_path_along_best_axis_1e-16_ohm_m2": 23.7, "resistivity_times_mean_free_path_along_worst_axis_1e-16_ohm_m2": 32.1}, "ground_state": {"method": "r²SCAN", "program": "dft", "energy_above_hull_meV_per_atom": 72, "magnetic_order": "none"}, "notes_on_the_results": {"notes": ["The plasma frequency is 3.12 eV along b, 2.96 at 19° from the normal to the bc plane and 2.74 at 19° from c, with a root mean square of 2.94. On their own k-mesh, these sums have 0.39 states per eV and atom at the Fermi level.", "The resistivity times λ is 23.7 × 10⁻¹⁶ Ω m² along b, 26.3 at 17° from the normal to the bc plane and 32.1 at 17° from c, with a harmonic mean of 27.0."]}, "run_times": {"this_property": ["r²SCAN single point with band energies, 9 runs (14 atoms, 144 k-points): from 26 s (bands at 82 k-points) to 1.8 min (bands at 320 k-points) on 16 vCPUs, summing to 8.5 min.", "BoltzTraP2, band interpolation and Boltzmann transport, 4 runs (14 atoms): from 2 s (6 bands, 82 irreducible k-points) to 12 s (7 bands, 1,710 irreducible k-points) on 4 vCPUs (Intel Xeon), summing to 21 s.", "Together these used 2.3 vCPU-hours."]}}